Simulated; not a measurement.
{"formula": "TlWBr3Cl3", "space_group": "Cm", "property": "refractive index and optical absorption", "method": {"name": "r²SCAN+U+rVV10 by independent particles, moved to HSE06's gap, without excitons, local fields, phonons or spin–orbit coupling", "program": "dft", "known_error": "We have no test on magnets, and in our tests on 54 other crystals with direct gaps over 1.2 eV, it missed the refractive index measured below the gap by 3% on average."}, "notes": ["In a magnet one shift for all transitions is crude, and those within an ion's own shell, which colour many such crystals, are missing. With Tl, spin–orbit coupling could lower the edge by anything from almost nothing to about 1.2 eV, and no value from this spectrum is corrected for that. If p, d or f levels of Tl and W form a band edge, spin–orbit coupling mixes them, which can brighten a weak or forbidden transition, though not one that parity forbids, and can shrink the spread between polarisations.", "Spin–orbit coupling, which is left out, may change the gap and this spectrum.", "The onsets share the error of HSE06's gap. In our one test on a magnet of a 4d or 5d metal HSE06's gap was about 2 eV wider than the measured one, and in 44 magnetic insulators of 3d metals it missed by 0.7 eV on average.", "The remaining notes are on the crystal's structure and ground state.", "The magnetic orders were compared without spin–orbit coupling, which is strong on W, and can change which is lowest.", "r²SCAN+U+rVV10 can choose the wrong magnetic order, or give one to a crystal that really has none.", "A U can give moments to a compound with one d electron that really has none, as it does the metal SrVO₃, and VO₂, whose ions really pair.", "With a U, an order of the d orbitals can distort a crystal far more than it really does."], "caution": "The crystal's structure or ground state is in some doubt; see the notes after the results.", "values": {"refractive_index_at_long_wavelengths": 2.31, "electronic_permittivity": 5.32, "refractive_index_at_589_nm": 2.62, "refractive_index_at_589_nm_by_polarisation": {"at 37° from c": 2.16, "at 26° from b": 2.55, "at 15° from a": 3.08}, "birefringence_at_long_wavelengths": 0.168, "birefringence_at_589_nm": 0.916, "abbe_number": null, "onset_of_direct_absorption_at_1_per_μm_eV": 1.49, "onset_above_band_gap_eV": 0.52, "onset_of_direct_absorption_at_10_per_μm_eV": 2.18, "direct_absorption_at_589_nm_per_μm": 8.1, "efficiency_of_an_ideal_solar_cell_0.5_μm_thick_by_direct_absorption_percent": 19.6}, "structure": {"cell": {"a": 11.392, "b": 7.444, "c": 7.705, "beta": 130.34}, "sites": [["Tl", "2a", 0, 0, 0], ["W", "2a", 0.2518, 0, 0.7341], ["Br", "2a", 0.9728, 0, 0.4203], ["Br", "4b", 0.2133, 0.2421, 0.9234], ["Cl", "2a", 0.5114, 0, 0.0456], ["Cl", "4b", 0.2862, 0.2222, 0.5532]], "relaxed_in": "r²SCAN+U+rVV10 (U = 3 eV on W)", "starting_structure": "a calculated one, made by putting other elements into a structure from the Materials Project or the Crystallography Open Database and relaxing it with the learned potential PET-OMat"}, "ground_state": {"method": "r²SCAN+U+rVV10", "program": "dft", "energy_above_hull_meV_per_atom": 39, "magnetic_order": "antiferromagnetic"}, "notes_on_the_results": {"notes": ["Every transition is moved up by 0.02 eV, which makes the least direct gap 1.20 eV, as in HSE06. The band gap in HSE06 is 0.97 eV, and without phonons nothing is absorbed between the two.", "The transition across r²SCAN+U+rVV10's least direct gap is forbidden or nearly so: its Kane energy 2|p|²/m is under 0.01 eV. The first transition at that point whose mean Kane energy is 1 eV or more lies 3.00 eV higher.", "Some polarisation reaches 1 per μm at 1.36 eV, and at 1.72 eV all of them do, a spread of 0.36 eV. The first polarisation lies at 45° from c and the last at 9° from a, 82° apart. In between, the strongest absorption falls back to 0.66 per μm, at 1.45 eV.", "Up to 8 eV, the mean ε₂, smoothed by 0.1 eV, has peaks of 3.6 at 2.3 eV, 3.9 at 2.8 eV, 5.2 at 5.8 eV and 4.1 at 7.3 eV.", "Light of 589 nm lies above the direct gap, so the index there is the real part of a complex one, which we haven't tested and which can change fast with the wavelength. The mean index doesn't rise from 656 nm to 486, where it is 2.45 and 2.34, so it has no Abbe number.", "Sunlight (AM1.5G) offers 49.9 mA/cm² above the band gap of 0.97 eV, of which a film 500 nm thick on a mirror, with no reflection at its front, absorbs 31.8 by direct transitions. With only the radiative loss of a perfect absorber with that gap, a film's efficiency would be 19.6%.", "The remaining notes are on the crystal's structure and ground state.", "The crystal's relaxation began in space group R3m with 8 atoms in the primitive cell, and didn't keep that symmetry.", "The gap in r²SCAN+U+rVV10 may be too narrow, but a U on Mo or W can also open a gap in a crystal that is really a metal."]}, "run_times": {"this_property": ["HSE06 single point with band energies, 2 runs (16 atoms, 18 k-points, bands at 7 k-points, spin-polarised): 2.1 to 3.9 min each on 16 vCPUs (Intel Xeon).", "PBEsol+U single point, 2 runs (16 atoms, 8 k-points, spin-polarised): 13 to 20 s each on 4 vCPUs (Intel Xeon).", "PBEsol+U search for the lowest filling of the orbitals (16 atoms, 8 k-points, spin-polarised, light settings): 1.9 min on 4 vCPUs (Intel Xeon).", "r²SCAN+U+rVV10 single point with independent-particle optics (16 atoms, 90 k-points, 166 bands, k·p interpolation between the k-points, spin-polarised): 4.0 min on 16 vCPUs (Intel Xeon).", "r²SCAN+U+rVV10 single point with independent-particle optics (16 atoms, 90 k-points, 1 k-point for the optics, 36 empty bands, spin-polarised): 2.0 min on 16 vCPUs (Intel Xeon).", "Together these used 3.4 vCPU-hours."]}}